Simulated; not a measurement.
{"property": "core-level binding energies and their shifts (XPS)", "surface": "amorphous Si₃N₄ with 4.3 NH₂ and 4.3 NH per nm²", "species": "C4F6 (hexafluorobutadiene), after a reaction on the surface. It is split into C4F5 (bonded to the surface's N) and F (bonded to the surface's Si). Within the adsorbate 1 C–F bond opened. Within the slab 1 Si–N bond opened.", "structure_from": "r²SCAN+rVV10 in our DFT code relaxed it, after a search with a learned potential. That search was for the whole adsorbate and met this product on the way, so other products may lie lower, and the barrier to it wasn't calculated. In that functional it lies at -2.63 eV from the clean slab and the free adsorbate.", "series": ["Core levels of the products of the adsorption of the fluorocarbons on amorphous Si₃N₄ with 4.3 NH₂ and 4.3 NH per nm², changing the carbon frame"], "slab": "The slab was cut from a glass that learned NEP potentials quenched from the melt, and that r²SCAN+rVV10 relaxed to zero stress. Its lower part is held, and the cut bonds there are capped with H. The learned PET-MAD-S 1.6 annealed both the glass and the slab's top, and r²SCAN+rVV10 then chose among several forms. Here its cell has 31 Si, 46 N, 28 H, 6 F and 4 C in all, on 1.16 nm², which makes 0.86 of the added species per nm². This is one patch of 1.2 nm² of one glass, whose sites differ from each other and from other patches'. Its top has tetrahedra that share an edge, which may be unusually reactive. The clean face is metastable, as a rearranged form of a slab of 105 atoms lies about 2.9 eV lower in r²SCAN+rVV10.", "definition": "A binding energy is the energy that takes one electron out of that atom's core shell, with the other electrons relaxed and the nuclei held, as in the main line of an X-ray photoelectron spectrum (XPS). It counts from the clean face's vacuum level, with the substrate's own lines held where they are on the clean face, as spectra are aligned in practice. A measured spectrum counts from the sample's Fermi level, and so lies several eV lower, so it's the distances between the lines here, the substrate's included, that compare with one. A shift is this line less the other, so that a positive one is a higher binding energy. Its initial-state part is the change in the depth of the shell's Kohn–Sham level without a hole, and its final-state part is the rest, which is negative where the hole is better screened. Satellites, multiplets and vibrations are left out.", "method": "Plane-wave PAW DFT in VASP 6.6.1, in r²SCAN, HSE06 and PBEsol, all on that one structure, with a cutoff of 450 eV, real-space projectors, Gaussian smearing of 0.05 eV, the Γ point, and the Coulomb kernel cut off across the vacuum. The PAW files are Si_GW, N_GW, H, F and C. Each energy is the difference of two self-consistent total energies, with and without the hole (ΔSCF). The hole is spherical and has no spin, and the rest of the core is frozen. The runs have no spin. The electron leaves the slab. Our own classical correction turns the thin slab, with a hole in every cell, into a thick solid with one hole. It treats the hole as a charge in a layered dielectric (after Komsa and Pasquarello, Phys. Rev. Lett. 110, 095505, 2013), whose permittivity is the slab's own answer to a field in r²SCAN. With a hole the bands' fillings are held, with few or no empty bands, so VASP's warnings of too few bands and of their order are expected. The energy is minimised until a step gains under 3 meV, or for at most 16 steps (twice, if those still gain over 30), in PBEsol from the ground state's orbitals, and then in each other functional from the last one's. That aims at the state which grows out of the ground state, though where the hole pulls an empty level down, electrons can drift into it. Charges are Bader's, from critic2, and count the hole's own. They're only a rough guide to a shift, since a hole makes its atom's basin swell, and the border between two atoms of one element moves easily. So a species' gain of Bader electrons overstates what the hole draws from the slab, most of all where its atom is bonded to the surface. A bond here is a distance within about 0.4 Å of the sum of two covalent radii.", "scale": "The calculation gives only differences, so each functional is made to match one measured line of each element, which no shift depends on: F 1s at 694.31 eV in HF gas (as given by Beach, 1985); C 1s at 290.84 eV in CH4 gas (as given by Wang and Chong, 2025); Si 2p3/2 at 107.1 eV in SiH4 gas (our estimate from the 107.3 eV that Ozaki et al., 2016 give for Si 2p, which we take for the doublet's centre); N 1s at 405.52 eV in NH3 gas (as given by Jana and Herbert, 2023).", "known_errors": "Our lab check was on OH, water and small molecules on oxides, half of them on TiO₂. r²SCAN missed 14 measured shifts between two lines of one element in one sample by 0.30 eV on average, or 11% of their mean size (HSE06 by 0.31 eV and PBEsol by 0.29 eV), and by 1.1 at most, and had the right sign in 14 of the 14 of 0.2 eV or more. It missed 4 distances between lines of unlike elements by 0.34 eV on average, or 0.16% (HSE06 by 0.26 eV and PBEsol by 0.53 eV), and by 0.5 at most. That met our own marks. It had no case like this one, with such a species on this sort of substrate, so these values' errors may be larger. On the molecules by which we chose the PAW files, r²SCAN's shifts differed on average from those of all-electron PySCF, whose whole core relaxes, by 0.03 eV for F (3%; 8 molecules; 0.01 eV in the final-state part alone), 0.05 eV for C (1%; 10 molecules; 0.03 eV in the final-state part alone), 0.18 eV for Si (7%; 6 molecules; 0.11 eV in the final-state part alone) and 0.04 eV for N (1%; 8 molecules; 0.02 eV in the final-state part alone). In tests on a few insulators and semiconductors, a line moved by 0.03 eV on average and 0.16 at most with the holes twice as far apart, at the same coverage (21 holes, in PBEsol); by 0.03 eV on average and 0.10 at most with a thicker slab (9 holes, in PBEsol); by 0.01 eV on average and 0.08 at most with a finer k-mesh (15 holes, in PBEsol); by 0.03 eV on average and 0.13 at most with a cutoff of 600 eV and exact projectors (9 holes, in r²SCAN). Between our thin slabs of one compound, the distance of the substrate's own lines from each other varies by up to about 0.4 eV (0.7 in SrTiO₃). No shift of a surface species from a free molecule was checked against measurements, and such a one also has the error of the face's vacuum level. The lines are for this coverage, and include the field of the species in the other cells. In three PBEsol tests outside metals, a quarter of the coverage moved a line by 0.14 to 0.37 eV, or 14 to 27% of the species' change to the vacuum level. A line also depends on its structure: bonds 0.02 Å shorter moved one molecule's Hf 4f by 0.22 eV.", "substrate": {"about": "Its own lines are of a hole on one atom near the clean slab's middle, which is only 5 Å under its outermost atoms, moved by their initial-state shifts to the mean of that element's atoms there.", "binding_energy_eV": {"Si 2p3/2": {"r²SCAN": 105.23, "HSE06": 105.27, "PBEsol": 105.11}, "N 1s": {"r²SCAN": 401.02, "HSE06": 401.07, "PBEsol": 401.17}}, "standard_deviation_of_those_atoms'_levels_in_r²SCAN_eV": {"Si": 0.29, "N": 0.36}, "electronic_permittivity_in_the_slab's_middle_in_r²SCAN": 4.1, "change_of_the_vacuum_level_from_the_clean_face's_in_r²SCAN_eV": 1.12}, "lines": [{"line": "F 1s", "atom": "F1", "which_is": "F, bonded to Si of the surface", "atoms_like_it_with_itself": 1, "bond_lengths_ang": {"surface Si": [1.6]}, "height_over_the_clean_face's_outermost_heavy_atom_ang": -0.3, "binding_energy_eV": {"r²SCAN": 689.7, "HSE06": 689.61, "PBEsol": 689.65}, "shifts": [{"from": "free C4F6's F bonded to C (the mean of 4 such atoms, at 694.78 eV in r²SCAN)", "eV": {"r²SCAN": -5.07, "HSE06": -5.21, "PBEsol": -5.1}, "initial-state_part_in_r²SCAN_eV": -3.72, "final-state_part_in_r²SCAN_eV": -1.35}], "in_r²SCAN": {"bader_charge_without_and_with_the_hole_e": [-0.86, -0.05], "species'_gain_of_bader_electrons_with_the_hole": 0.11, "correction_for_the_hole's_images_already_included_eV": 2.45}}, {"line": "C 1s", "atom": "C2", "which_is": "C in C4F5, bonded to F and C, and to N of the surface", "atoms_like_it_with_itself": 1, "bond_lengths_ang": {"F": [1.35], "C": [1.35], "surface N": [1.34]}, "height_over_the_clean_face's_outermost_heavy_atom_ang": 0.5, "binding_energy_eV": {"r²SCAN": 292.1, "HSE06": 292.32, "PBEsol": 291.97}, "shifts": [{"from": "free C4F6's C bonded to 2 F and C", "eV": {"r²SCAN": -4.0, "HSE06": -3.95, "PBEsol": -3.99}, "initial-state_part_in_r²SCAN_eV": -2.71, "final-state_part_in_r²SCAN_eV": -1.29}], "in_r²SCAN": {"bader_charge_without_and_with_the_hole_e": [1.08, -0.11], "species'_gain_of_bader_electrons_with_the_hole": 0.9, "correction_for_the_hole's_images_already_included_eV": 2.71}}, {"line": "F 1s", "atom": "F3", "which_is": "F in C4F5, bonded to C", "atoms_like_it_with_itself": 3, "bond_lengths_ang": {"C": [1.37]}, "height_over_the_clean_face's_outermost_heavy_atom_ang": 1.9, "doubt": "Its energy was slow to settle, probably as electrons drifted into a level that the hole pulls down. So every functional's value may include some or all of that transfer, and a measured line may be split, or lie higher. ", "binding_energy_eV": {"r²SCAN": 690.97, "HSE06": 691.02, "PBEsol": 690.95}, "shifts": [{"from": "free C4F6's F bonded to C (the weighted mean of 6 such atoms, at 694.07 eV in r²SCAN, which lie from 693.71 to 694.79)", "eV": {"r²SCAN": -3.1, "HSE06": -3.1, "PBEsol": -3.1}, "initial-state_part_in_r²SCAN_eV": -1.72, "final-state_part_in_r²SCAN_eV": -1.38}], "in_r²SCAN": {"bader_charge_without_and_with_the_hole_e": [-0.65, 0.05], "species'_gain_of_bader_electrons_with_the_hole": 0.19, "range_of_the_like_atoms'_initial-state_shifts_from_this_one_eV": [-0.41, 0.35], "correction_for_the_hole's_images_already_included_eV": 2.83}}, {"line": "F 1s", "atom": "F4", "which_is": "F in C4F5, bonded to C", "atoms_like_it_with_itself": 2, "bond_lengths_ang": {"C": [1.31]}, "height_over_the_clean_face's_outermost_heavy_atom_ang": 1.9, "binding_energy_eV": {"r²SCAN": 692.52, "HSE06": 692.54, "PBEsol": 692.47}, "shifts": [{"from": "free C4F6's F bonded to C (the mean of 4 such atoms, at 694.78 eV in r²SCAN)", "eV": {"r²SCAN": -2.26, "HSE06": -2.29, "PBEsol": -2.29}, "initial-state_part_in_r²SCAN_eV": -1.26, "final-state_part_in_r²SCAN_eV": -1.0}], "in_r²SCAN": {"bader_charge_without_and_with_the_hole_e": [-0.66, 0.06], "species'_gain_of_bader_electrons_with_the_hole": 0.14, "correction_for_the_hole's_images_already_included_eV": 2.87}}, {"line": "C 1s", "atom": "C5", "which_is": "C in C4F5, bonded to 2 C and F", "atoms_like_it_with_itself": 1, "bond_lengths_ang": {"C": [1.35, 1.43], "F": [1.36]}, "height_over_the_clean_face's_outermost_heavy_atom_ang": 1.6, "binding_energy_eV": {"r²SCAN": 290.53, "HSE06": 290.64, "PBEsol": 290.53}, "shifts": [{"from": "free C4F6's C bonded to 2 C and F", "eV": {"r²SCAN": -3.63, "HSE06": -3.69, "PBEsol": -3.57}, "initial-state_part_in_r²SCAN_eV": -2.07, "final-state_part_in_r²SCAN_eV": -1.56}], "in_r²SCAN": {"bader_charge_without_and_with_the_hole_e": [0.68, -0.57], "species'_gain_of_bader_electrons_with_the_hole": 0.36, "correction_for_the_hole's_images_already_included_eV": 2.73}}, {"line": "C 1s", "atom": "C6", "which_is": "C in C4F5, bonded to 2 C and F", "atoms_like_it_with_itself": 1, "bond_lengths_ang": {"C": [1.33, 1.43], "F": [1.37]}, "height_over_the_clean_face's_outermost_heavy_atom_ang": 1.8, "doubt": "Its energy was slow to settle, probably as electrons drifted into a level that the hole pulls down. So every functional's value may include some or all of that transfer, and a measured line may be split, or lie higher. ", "binding_energy_eV": {"r²SCAN": 291.48, "HSE06": 291.68, "PBEsol": 291.4}, "shifts": [{"from": "free C4F6's C bonded to 2 C and F", "eV": {"r²SCAN": -2.69, "HSE06": -2.65, "PBEsol": -2.7}, "initial-state_part_in_r²SCAN_eV": -1.45, "final-state_part_in_r²SCAN_eV": -1.24}], "in_r²SCAN": {"bader_charge_without_and_with_the_hole_e": [0.76, -0.57], "species'_gain_of_bader_electrons_with_the_hole": 0.2, "correction_for_the_hole's_images_already_included_eV": 2.82}}, {"line": "C 1s", "atom": "C7", "which_is": "C in C4F5, bonded to 2 F and C", "atoms_like_it_with_itself": 1, "bond_lengths_ang": {"F": [1.31, 1.32], "C": [1.33]}, "height_over_the_clean_face's_outermost_heavy_atom_ang": 1.9, "doubt": "Its energy was slow to settle, probably as electrons drifted into a level that the hole pulls down. So every functional's value may include some or all of that transfer, and a measured line may be split, or lie higher. ", "binding_energy_eV": {"r²SCAN": 293.6, "HSE06": 293.78, "PBEsol": 293.48}, "shifts": [{"from": "free C4F6's C bonded to 2 F and C", "eV": {"r²SCAN": -2.49, "HSE06": -2.49, "PBEsol": -2.48}, "initial-state_part_in_r²SCAN_eV": -1.34, "final-state_part_in_r²SCAN_eV": -1.15}], "in_r²SCAN": {"bader_charge_without_and_with_the_hole_e": [1.06, 0.24], "species'_gain_of_bader_electrons_with_the_hole": 0.2, "correction_for_the_hole's_images_already_included_eV": 2.82}}, {"line": "Si 2p3/2", "atom": "Si8", "which_is": "surface Si bonded to 3 N, and to F of the species", "atoms_like_it_with_itself": 1, "bond_lengths_ang": {"N": [1.72, 1.74, 1.77], "species F": [1.6]}, "height_over_the_clean_face's_outermost_heavy_atom_ang": -1.8, "binding_energy_eV": {"r²SCAN": 105.84, "HSE06": 105.89, "PBEsol": 105.68}, "shifts": [{"from": "the substrate's own line", "eV": {"r²SCAN": 0.6, "HSE06": 0.62, "PBEsol": 0.57}, "initial-state_part_in_r²SCAN_eV": 0.34, "final-state_part_in_r²SCAN_eV": 0.26}], "in_r²SCAN": {"bader_charge_without_and_with_the_hole_e": [3.11, 3.08], "correction_for_the_hole's_images_already_included_eV": 2.3}}, {"line": "N 1s", "atom": "N9", "which_is": "surface N bonded to H and Si, and to C of the species", "atoms_like_it_with_itself": 1, "bond_lengths_ang": {"H": [1.02], "Si": [1.76], "species C": [1.34]}, "hydrogen_bonds": ["donated to N, 2.25 Å from the H"], "height_over_the_clean_face's_outermost_heavy_atom_ang": -0.6, "binding_energy_eV": {"r²SCAN": 402.67, "HSE06": 402.69, "PBEsol": 402.69}, "shifts": [{"from": "the substrate's own line", "eV": {"r²SCAN": 1.65, "HSE06": 1.61, "PBEsol": 1.52}, "initial-state_part_in_r²SCAN_eV": 1.19, "final-state_part_in_r²SCAN_eV": 0.46}], "in_r²SCAN": {"bader_charge_without_and_with_the_hole_e": [-1.64, -1.44], "correction_for_the_hole's_images_already_included_eV": 2.55}}], "agreement_of_the_functionals": {"shifts_whose_sign_they_agree_on": 9, "shifts_whose_sign_they_disagree_on": 0, "their_mean_span": "0.07 eV, or 2% of the shifts' mean size"}, "clean_face's_top_atoms'_binding_energies_in_r²SCAN_eV": ["N bonded to 2 H and Si, 1.0 Å deep: 402.50", "Si bonded to 4 N, 2.6 Å deep: 105.38", "N bonded to H and 2 Si, 2.2 Å deep: 401.38", "N bonded to 3 Si, 3.2 Å deep: 400.43", "N bonded to 3 Si, 3.0 Å deep: 401.13"], "structure": {"about": "In Å, with z along the outward normal. The atoms with lines are numbered, and the rest of the species and the slab's nearest atoms follow.", "cell_ang": [[10.728, 0.0, 0.0], [0.593, 10.854, 0.0], [0.0, 0.0, 22.0]], "atoms": ["F1 0.00 0.00 0.00", "C2 -3.00 -0.31 0.80", "F3 -4.79 -2.87 2.27", "F4 -1.26 -2.64 2.28", "C5 -3.53 -0.87 1.92", "C6 -3.56 -2.27 2.17", "C7 -2.50 -3.07 2.28", "Si8 0.12 0.59 -1.48", "N9 -2.43 -0.90 -0.26", "F -3.09 1.04 0.69", "F -4.01 -0.05 2.89", "F -2.56 -4.38 2.36", "H -2.01 -1.81 -0.11", "N -1.36 0.91 -2.31", "N 0.82 2.16 -1.19", "Si -2.47 -0.33 -1.92", "N 0.83 -0.76 -2.37", "H -5.51 -1.05 0.35", "H -5.04 1.94 -0.76", "Si 2.19 1.97 -2.27", "H -3.12 -5.27 -0.05", "H -0.81 -4.31 0.25", "N 1.13 1.76 -3.67", "N -1.85 -1.69 -2.75", "N -4.11 0.07 -2.11", "H -1.62 3.47 0.69", "H -0.03 -3.01 -0.37", "N 3.05 0.53 -1.91", "Si -0.26 -1.67 -3.37", "Si -0.30 3.53 -1.24", "N -0.79 -3.66 -0.53", "Si 2.51 -0.82 -2.88", "N -4.27 -2.78 -2.03", "Si -5.11 -1.31 -1.94", "H -6.57 -2.12 -0.27", "Si -1.79 2.28 -3.44"]}, "run_times": ["the ground state of a slab in VASP, in PBEsol and then r²SCAN and then HSE06, with its answer to a field (115 atoms): 626 s on 16 vCPUs (AMD EPYC).", "a core hole of a slab in VASP, in PBEsol and then r²SCAN and then HSE06, 9 runs (115 atoms): 355 to 521 s each on 16 vCPUs (AMD EPYC, Intel Xeon)."]}